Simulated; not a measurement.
{"material": "amorphous SiO₂/largely crystalline HfO₂ with an oxide layer of 50% Ba and 50% Y, at 3.6×10¹⁴ cations/cm²", "family": "thinner and thicker dipole layers between amorphous silica and largely crystalline hafnia", "design": {"dopant": "Y", "codopant": "Ba", "share": 50, "cations": 4}, "added_cations_1e14_per_cm2": {"Ba": 1.81, "Y": 1.81}, "method": "Learned potentials made this structure. NEP89 quenched the two films, and PET-MAD relaxed them, and then, with every mass set to 25 u, melted the middle of the stack at 5000 K, held it at 3200 K for 4.5 ps, cooled it to 1400 K in 9 ps and then to 100 K, and relaxed it. r²SCAN at 500 eV (PAW, Γ point, dipole correction) then relaxed it for up to 12 steps, towards 0.12 eV/Å. Atoms tagged 0 stayed where the potentials put them, and those tagged 2 moved as one body. The undoped stacks' and crystalline oxides' values were calculated beforehand in the DFT code, with the same PAW files. A threshold shift is the vacuum step of a blank, which is the same stack with a layer of HfO₂, less this stack's. The blank's layer has as many cations as this one. What HSE06 adds to the blank is taken from a blank with eight. No cell was tested for whether bonds still join the silica to the hafnia.", "check_against_measurements": "At this dose the method failed its check. With La, Al and Y, mean shifts from the blank were 0.165 V off, where predicting no shift gives 0.166, though the three came out in the measured order. From the stack with no layer, which wasn't the check's zero, they were 0.05 V off. The measured values were interpolated or scaled from other doses, and the other elements and quantities are unchecked at this one. No measured shift was compared for Ba. Measured with Y alone, in other stacks: −0.14 V for 0.1 nm of its oxide, and −0.22 V for 0.7 nm (Zheng et al., IEEE Transactions on Electron Devices, 2022).", "limits": "There is no silicon channel, gate metal or fixed charge, and the layer was put at the interface by hand. The potentials have no explicit long-range electrostatics. PET-MAD's energies favour large dipoles more than r²SCAN's do, so it probably exaggerates differences between layers. The slab's free faces can set its gap. The melt's height is fixed by an assumed volume for each oxide, which the added thickness mostly repeats.", "note": "This is one small glass. Its step scatters from glass to glass by 0.6 to 1.2 V, depending on the layer, so only the mean of many is a prediction. A state's shares are as the DFT code divides it among the atoms, and another division would give other shares.", "zero_of_the_shifts": "The blank only adds HfO₂ to HfO₂, which should shift nothing, yet its vacuum step lies 0.21 ± 0.05 V from that of the stack with no layer, for an unknown cause. So the zero of these shifts is unsure by about that much, and those from the blank were mostly more negative than the measured ones.", "threshold_shift_of_all_cells_V": {"mean": -0.535, "standard_error": 0.074, "cells": 128, "mean_from_the_stack_with_no_layer": -0.322}, "r2SCAN": {"vacuum_step_hafnia_less_silica_eV": -0.787, "slab_gap_eV": 4.432, "highest_filled_state_shares": {"O": 0.95, "Si": 0.0, "Hf": 0.05, "Y": 0.0, "Ba": 0.0}, "lowest_empty_state_shares": {"O": 0.41, "Si": 0.0, "Hf": 0.58, "Y": 0.01, "Ba": 0.0}, "threshold_shift_V": -1.0, "largest_force_left_eV_per_angstrom": 0.095, "dopants": {"Ba": {"effective_coordination_number": 6.87, "oxygen_bond_angstrom": 2.802, "share_of_its_oxygens_on_Si": 0.71, "share_of_its_oxygens_on_Hf": 0.5}, "Y": {"effective_coordination_number": 4.87, "oxygen_bond_angstrom": 2.239, "share_of_its_oxygens_on_Si": 0.7, "share_of_its_oxygens_on_Hf": 0.5}}, "Si_O_Si_bridges": 40, "oxygens_on_one_Si": 16, "O_O_bonds": 0}, "structure_from_the_learned_potentials": {"cell_angstrom": [10.5, 10.5, 28.0], "elements": "O O O O O Si Si O Si Si Si Si O O O O O O Si O O O Si O Si Si O Si Si O O O O O O Si O O O O Si O O O O Si Si Si O O O Si Si Si O O O O O O O Si O O O Si O O Si Si O O Hf O O O Hf Hf O O O O Hf O O Hf O O Hf O Hf O O O Hf O O O O O Hf Hf O O O O O O O Hf O O O O O O O Hf Hf Hf Hf O O O O O Hf O O Hf Hf O O Hf Hf O O Hf Hf O Hf Hf O O Y Y O Ba O O Ba O O", "tags": "000111011101001011000011101100111010001100010100101011000010011110001111122112112121112111222211122221122222211211121122211122222212112112111221111111111", "positions_angstrom": [[0.65, 7.372, 8.684], [7.923, 1.244, 8.913], [8.606, 9.774, 5.9], [0.301, 2.265, 12.116], [4.682, 9.634, 12.122], [7.247, 7.216, 9.994], [7.054, 9.508, 6.343], [6.065, 8.323, 10.257], [8.214, 2.854, 9.274], [3.118, 4.83, 12.998], [3.577, 5.791, 7.275], [0.266, 7.283, 15.723], [9.646, 9.429, 8.208], [1.666, 3.479, 5.348], [8.767, 7.916, 10.232], [0.365, 2.667, 7.446], [0.396, 2.09, 14.736], [2.758, 5.716, 11.582], [6.63, 6.561, 7.078], [2.725, 1.775, 6.97], [2.504, 6.864, 6.676], [7.392, 6.573, 8.523], [7.053, 4.339, 16.784], [2.292, 0.381, 11.494], [6.117, 4.459, 10.993], [6.426, 0.661, 8.65], [5.566, 0.365, 9.988], [0.27, 3.544, 11.12], [10.016, 9.482, 6.64], [9.395, 3.806, 5.575], [9.592, 3.207, 10.048], [10.396, 4.82, 12.11], [4.613, 4.451, 10.294], [0.58, 0.2, 6.457], [6.187, 4.003, 12.504], [1.262, 1.297, 7.459], [8.175, 3.65, 7.888], [7.003, 2.709, 5.649], [6.95, 3.372, 10.118], [4.099, 5.918, 13.712], [0.353, 3.848, 6.3], [1.536, 0.612, 8.888], [5.041, 6.431, 7.367], [3.399, 9.274, 9.799], [3.737, 4.37, 6.529], [0.209, 5.027, 13.722], [5.783, 1.675, 5.958], [3.136, 2.977, 5.964], [9.69, 4.29, 14.712], [4.432, 2.27, 5.231], [3.183, 6.724, 19.06], [7.929, 3.869, 6.302], [3.006, 4.814, 10.214], [2.003, 10.161, 10.118], [6.676, 9.743, 7.916], [6.801, 7.912, 6.173], [5.627, 1.62, 7.593], [6.175, 0.134, 5.516], [3.519, 3.361, 12.552], [0.434, 5.36, 6.916], [0.163, 8.031, 6.223], [10.128, 8.431, 9.399], [0.68, 9.165, 10.422], [6.854, 5.954, 10.926], [0.185, 6.59, 14.198], [0.928, 6.899, 7.129], [2.892, 5.455, 8.706], [7.207, 5.324, 6.191], [4.877, 9.461, 10.551], [10.039, 1.579, 13.384], [1.695, 3.782, 10.32], [10.402, 0.008, 13.573], [0.961, 0.181, 15.515], [1.575, 0.16, 20.756], [10.319, 8.265, 22.766], [6.633, 6.654, 19.075], [3.16, 8.106, 17.436], [3.322, 1.576, 21.239], [6.514, 5.171, 15.475], [10.423, 1.146, 19.166], [6.824, 0.207, 22.711], [9.373, 7.171, 16.471], [10.32, 6.825, 21.242], [6.118, 8.499, 14.676], [5.743, 3.924, 17.707], [8.585, 6.937, 18.294], [5.071, 7.94, 20.952], [1.576, 9.566, 17.23], [1.799, 0.456, 18.627], [4.566, 6.496, 16.956], [5.072, 9.413, 22.341], [8.583, 5.411, 20.757], [3.322, 0.207, 22.712], [8.568, 7.937, 20.955], [9.826, 2.993, 16.248], [3.518, 1.529, 19.06], [5.627, 0.815, 14.046], [6.818, 8.266, 22.769], [5.071, 2.691, 20.949], [6.823, 5.456, 22.711], [5.072, 4.162, 22.34], [3.744, 2.713, 16.957], [1.783, 4.682, 13.92], [10.324, 5.456, 22.716], [3.322, 5.458, 22.714], [3.322, 8.267, 22.767], [8.583, 0.16, 20.757], [1.574, 5.41, 20.757], [10.324, 0.205, 22.714], [4.781, 9.958, 15.355], [6.853, 1.026, 18.992], [8.572, 2.688, 20.954], [4.384, 3.158, 15.233], [3.283, 9.482, 18.978], [4.863, 1.007, 16.829], [1.571, 7.938, 20.956], [10.38, 6.619, 19.122], [1.432, 5.387, 18.469], [3.32, 6.827, 21.241], [6.819, 6.827, 21.242], [1.572, 9.412, 22.342], [9.637, 0.916, 16.706], [7.738, 2.964, 16.205], [1.483, 6.722, 16.79], [5.076, 0.164, 20.756], [10.324, 3.016, 22.764], [8.572, 9.411, 22.341], [6.82, 3.017, 22.765], [1.574, 2.688, 20.952], [1.574, 4.162, 22.341], [8.682, 0.325, 18.496], [3.324, 3.016, 22.766], [2.874, 0.152, 14.614], [4.926, 5.523, 18.656], [6.821, 1.578, 21.241], [0.392, 4.002, 17.568], [3.597, 8.222, 15.352], [8.575, 4.162, 22.341], [5.021, 0.074, 18.636], [8.416, 8.966, 18.278], [5.205, 6.756, 15.093], [10.323, 1.575, 21.24], [5.073, 5.412, 20.755], [8.204, 5.051, 17.601], [6.474, 2.906, 14.252], [3.671, 1.276, 12.873], [3.186, 4.3, 18.201], [7.553, 9.806, 12.973], [0.648, 8.727, 15.145], [8.439, 1.788, 13.449], [2.112, 8.327, 12.971], [1.972, 1.633, 16.898], [5.059, 9.087, 17.268]]}, "structure_after_r2SCAN": {"cell_angstrom": [10.5, 10.5, 28.0], "elements": "O O O O O Si Si O Si Si Si Si O O O O O O Si O O O Si O Si Si O Si Si O O O O O O Si O O O O Si O O O O Si Si Si O O O Si Si Si O O O O O O O Si O O O Si O O Si Si O O Hf O O O Hf Hf O O O O Hf O O Hf O O Hf O Hf O O O Hf O O O O O Hf Hf O O O O O O O Hf O O O O O O O Hf Hf Hf Hf O O O O O Hf O O Hf Hf O O Hf Hf O O Hf Hf O Hf Hf O O Y Y O Ba O O Ba O O", "tags": "000111011101001011000011101100111010001100010100101011000010011110001111122112112121112111222211122221122222211211121122211122222212112112111221111111111", "positions_angstrom": [[0.65, 7.372, 8.684], [7.923, 1.244, 8.913], [8.606, 9.774, 5.9], [0.4, 2.178, 11.998], [4.692, 9.537, 12.097], [7.275, 7.214, 9.988], [7.054, 9.508, 6.343], [6.078, 8.302, 10.215], [8.244, 2.845, 9.265], [3.217, 4.734, 12.917], [3.577, 5.791, 7.275], [0.475, 7.194, 15.594], [9.646, 9.429, 8.208], [1.666, 3.479, 5.348], [8.789, 7.928, 10.231], [0.365, 2.667, 7.446], [0.528, 2.014, 14.618], [2.795, 5.67, 11.547], [6.63, 6.561, 7.078], [2.725, 1.775, 6.97], [2.504, 6.864, 6.676], [7.392, 6.573, 8.523], [7.249, 4.248, 16.639], [2.384, 0.379, 11.461], [6.173, 4.474, 10.98], [6.426, 0.661, 8.65], [5.567, 0.348, 9.988], [0.358, 3.474, 11.035], [10.016, 9.482, 6.64], [9.395, 3.806, 5.575], [9.651, 3.166, 9.987], [10.498, 4.738, 12.033], [4.706, 4.521, 10.216], [0.58, 0.2, 6.457], [6.234, 4.011, 12.485], [1.262, 1.297, 7.459], [8.175, 3.65, 7.888], [7.003, 2.709, 5.649], [7.006, 3.365, 10.133], [4.198, 5.803, 13.637], [0.353, 3.848, 6.3], [1.536, 0.612, 8.888], [5.041, 6.431, 7.367], [3.414, 9.249, 9.761], [3.737, 4.37, 6.529], [0.354, 4.925, 13.631], [5.783, 1.675, 5.958], [3.136, 2.977, 5.964], [9.82, 4.222, 14.624], [4.432, 2.27, 5.231], [3.393, 6.652, 18.908], [7.929, 3.869, 6.302], [3.069, 4.773, 10.187], [2.035, 10.163, 10.104], [6.676, 9.743, 7.916], [6.801, 7.912, 6.173], [5.627, 1.62, 7.593], [6.175, 0.134, 5.516], [3.61, 3.315, 12.322], [0.434, 5.36, 6.916], [0.163, 8.031, 6.223], [10.149, 8.444, 9.4], [0.705, 9.178, 10.414], [6.932, 5.961, 10.942], [0.411, 6.486, 14.083], [0.928, 6.899, 7.129], [2.892, 5.455, 8.706], [7.207, 5.324, 6.191], [4.891, 9.426, 10.525], [10.168, 1.501, 13.279], [1.772, 3.72, 10.233], [10.505, -0.073, 13.471], [1.11, 0.096, 15.394], [1.789, 0.077, 20.593], [10.533, 8.182, 22.603], [6.848, 6.554, 18.903], [3.357, 8.035, 17.297], [3.536, 1.494, 21.076], [6.684, 5.083, 15.344], [10.623, 1.066, 19.006], [7.038, 0.124, 22.548], [9.569, 7.07, 16.321], [10.534, 6.742, 21.079], [6.295, 8.4, 14.524], [5.938, 3.849, 17.554], [8.796, 6.829, 18.146], [5.285, 7.857, 20.789], [1.735, 9.482, 17.104], [1.995, 0.378, 18.478], [4.782, 6.45, 16.818], [5.286, 9.33, 22.178], [8.796, 5.328, 20.593], [3.535, 0.125, 22.549], [8.782, 7.854, 20.791], [9.979, 2.929, 16.151], [3.722, 1.46, 18.895], [5.797, 0.727, 13.893], [7.032, 8.183, 22.606], [5.285, 2.608, 20.786], [7.037, 5.373, 22.548], [5.286, 4.08, 22.176], [3.894, 2.623, 16.784], [1.902, 4.486, 13.843], [10.538, 5.374, 22.553], [3.536, 5.375, 22.551], [3.536, 8.184, 22.604], [8.797, 0.077, 20.593], [1.788, 5.327, 20.594], [10.538, 0.122, 22.551], [4.956, 9.869, 15.196], [7.06, 0.943, 18.824], [8.786, 2.606, 20.791], [4.478, 3.005, 15.016], [3.495, 9.411, 18.816], [5.047, 0.941, 16.66], [1.785, 7.855, 20.792], [10.592, 6.542, 18.963], [1.643, 5.305, 18.323], [3.534, 6.745, 21.078], [7.033, 6.744, 21.079], [1.786, 9.33, 22.178], [9.804, 0.831, 16.565], [7.893, 2.852, 16.069], [1.692, 6.642, 16.645], [5.29, 0.081, 20.593], [10.538, 2.933, 22.6], [8.786, 9.329, 22.178], [7.034, 2.934, 22.602], [1.788, 2.605, 20.789], [1.788, 4.079, 22.178], [8.877, 0.224, 18.359], [3.538, 2.933, 22.602], [3.025, 0.073, 14.514], [5.124, 5.44, 18.498], [7.035, 1.496, 21.077], [0.594, 3.931, 17.439], [3.784, 8.137, 15.204], [8.789, 4.079, 22.178], [5.226, 0.017, 18.467], [8.628, 8.867, 18.128], [5.371, 6.666, 14.947], [10.537, 1.492, 21.076], [5.287, 5.33, 20.592], [8.444, 4.923, 17.434], [6.645, 2.804, 14.139], [3.8, 1.263, 12.824], [3.388, 4.23, 18.017], [7.767, 9.716, 12.889], [0.834, 8.642, 15.011], [8.57, 1.722, 13.328], [2.285, 8.26, 12.848], [2.135, 1.554, 16.755], [5.256, 9.025, 17.102]]}, "run_times": ["melt and quench of 2 cells with the learned potential PET-MAD, 64 runs (153 atoms): 1,870 to 5,090 s each on 4 vCPUs (AMD EPYC, Intel Xeon).", "r²SCAN relaxation, 128 runs (153 atoms): 103 to 1,250 s each on 16 vCPUs (AMD EPYC, Intel Xeon).", "HSE06 single point, 4 runs (153 atoms): 381 to 768 s each on 16 vCPUs (AMD EPYC, Intel Xeon)."]}